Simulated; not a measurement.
{"formula": "KF", "space_group": "Fm-3m", "property": "sound speeds, the Debye temperature, and rough estimates of the thermal conductivity", "method": {"name": "Christoffel's equation for sound, starting from the crystal as relaxed in r²SCAN", "program": "dft", "run_in": "r²SCAN", "by_quantity": ["Debye temperature, longitudinal speed of sound, transverse speed of sound: r²SCAN, from the elastic constants"], "in_general": "The elastic constants, from strained cells in the ground state's own method, give the speeds and the Debye temperature. Cahill's model gives the conductivity of a glass, and Slack's formula a rough one for the crystal, with no scattering calculated and the anharmonicity guessed from Poisson's ratio. In our test on 51 measured crystals, with r²SCAN's elastic constants, Slack's was typically off by a factor of 2.6, either way. The ground state's own program gives the stresses. Our own scripts fit the elastic constants to them, and apply the published formulas."}, "structure": {"cell": {"a": 5.318}, "sites": [["K", "4a", 0, 0, 0], ["F", "4b", 0.5, 0.5, 0.5]], "relaxed_in": "r²SCAN", "starting_structure": "a measured one from the Crystallography Open Database"}, "values": {"longitudinal_sound_speed_of_a_polycrystal_in_km/s": 4.82, "shear_sound_speed_of_a_polycrystal_in_km/s": 2.66, "Debye_mean_of_the_sound_speeds_in_km/s": 2.9, "highest_sound_speed_in_any_direction_in_km/s": 5.49, "lowest_sound_speed_in_any_direction_in_km/s": 2.19, "acoustic_impedance_of_a_polycrystal_in_MRayl": 12.4, "Debye_temperature_from_the_elastic_constants_in_K": 325, "least_lattice_thermal_conductivity_at_300_K_by_Cahill's_model_in_W/(m_K)": 0.74, "lattice_thermal_conductivity_at_300_K_by_Slack's_formula_in_W/(m_K)": 6.3}, "notes_on_the_results": {"notes": ["Sound, from the elastic constants by the DFT code's r²SCAN: in a polycrystal 4.82 km/s lengthwise and 2.66 in shear, from a bulk modulus of 35.4 GPa, a shear modulus of 18.2 GPa and a density of 2.57 g/cm³. Its acoustic impedance is 12.4 MRayl.", "The three waves' speeds in km/s are 5.49, 2.19 and 2.19 along a. Over all directions they range from 2.19 to 5.49.", "Debye temperature: 325 K, from a mean speed of 2.90 km/s, which is over the single crystal's directions and weights the slowest waves most.", "Cahill's model gives 0.74 W/(m K) at 300 K for the conductivity that its lattice would have as a glass, which is roughly the least that it could have.", "Slack's formula gives 6.3 W/(m K) at 300 K, for 2 atoms in the primitive cell and a Grüneisen parameter of 1.66, which is only guessed from Poisson's ratio, 0.28. No scattering of phonons was calculated."]}, "run_times": {"this_calculation": ["r²SCAN relaxation in a fixed cell for the elastic constants, 2 runs (2 atoms, 8×8×8 k-mesh, 1 step): 2 to 3 s each on 4 vCPUs (Intel Xeon)."]}}